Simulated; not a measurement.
{"formula": "Ba2Cr5S10", "space_group": "P-1", "property": "Bader charges", "method": {"name": "r²SCAN, with Bader's analysis of the density", "program": "our DFT code", "known_error": "In our tests on over 100 crystals, our DFT code's and VASP's mean charges of an element differed by 0.01 e in the median, and by about 0.3 e at most, in perchlorates, where our DFT code's match a calculation with all the electrons."}, "notes": ["Sites are numbered by element in the order of the structure's list, and are given only where an element's atoms differ by 0.05 e or more.", "A Bader charge is not an oxidation state: in a salt it's usually smaller, and in an alloy it also counts how the atoms share the space.", "Our own script averages the atoms' charges, and gives any maximum of the density on a bond between two like atoms of a non-metal or metalloid to those atoms.", "Electrons between the atoms, as in an electride, count as an atom's unless the density has a maximum there.", "The remaining notes are on the crystal's structure and ground state.", "Without a U, r²SCAN can turn an insulating sulfide or selenide with moments into a metal, as r²SCAN did GaV₄S₈ in our tests, though most such metals had no gap in HSE06 either.", "r²SCAN can give a metal moments that are too large, or that the real one lacks, and can choose the wrong order."], "caution": "The crystal's structure or ground state is in some doubt; see the notes after the results.", "values": {"mean_charges_e": {"Ba": 1.56, "Cr": 1.39, "S": -1.01}, "charges_of_unlike_sites_e": {"S1": -0.98, "S2": -1.0, "S3": -0.98, "S4": -1.07, "S5": -1.08, "S6": -0.98, "S7": -1.04, "S8": -1.03, "S9": -0.96, "S10": -0.94}, "mean_basin_volumes_Å3": {"Ba": 26.4, "Cr": 9.4, "S": 24.4}}, "structure": {"cell": {"a": 5.896, "b": 6.819, "c": 17.197, "alpha": 84.54, "beta": 87.45, "gamma": 90.07}, "sites": [["Ba", "2i", 0.1409, 0.1852, 0.2671], ["Ba", "2i", 0.2648, 0.7635, 0.9439], ["Cr", "2i", 0.0626, 0.2864, 0.8456], ["Cr", "2i", 0.2163, 0.3292, 0.6715], ["Cr", "2i", 0.2619, 0.3776, 0.4906], ["Cr", "2i", 0.2725, 0.876, 0.4982], ["Cr", "2i", 0.421, 0.7104, 0.1665], ["S", "2i", 0.0784, 0.1112, 0.573], ["S", "2i", 0.0867, 0.603, 0.5772], ["S", "2i", 0.149, 0.6852, 0.2731], ["S", "2i", 0.1856, 0.481, 0.1077], ["S", "2i", 0.1864, 0.968, 0.1074], ["S", "2i", 0.3169, 0.264, 0.9418], ["S", "2i", 0.3265, 0.0772, 0.7696], ["S", "2i", 0.3278, 0.5322, 0.7697], ["S", "2i", 0.4294, 0.1417, 0.416], ["S", "2i", 0.4443, 0.6485, 0.4172]], "relaxed_in": "r²SCAN", "starting_structure": "a calculated one from the Materials Project"}, "ground_state": {"method": "r²SCAN", "program": "our DFT code", "energy_above_hull_meV_per_atom": 32, "magnetic_order": "antiferromagnetic", "kind_of_order_is_decided_in_this_method": false}, "notes_on_the_results": {"notes": ["The remaining notes are on the crystal's structure and ground state.", "The magnetic order is undecided, since the lowest states are too close to rank with confidence.", "Against the structure on which the magnetic orders were first compared, the lowest one's relaxation strains the crystal by up to 1.2% and shifts atoms by up to 0.09 Å.", "The ground state's Fermi level lies about 0.3 eV below a gap of about 1.0 eV, with 4 holes between them for every 68 atoms."]}, "run_times": {"this_property": ["Our DFT code, r²SCAN single point with Bader charges (68 atoms, 72 k-points, spin-polarised): 39 min on 16 vCPUs (AMD EPYC)."]}}